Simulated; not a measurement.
{"step": "MoH2(EtCp)2* → MoH2(EtCp)* + (EtCp)*", "covered_by": "(EtCp)*, 3 in the cell, or 1.7 a nm²", "abbreviations": {"EtCp": "ethylcyclopentadienyl, C7H9"}, "face": "Mo(110)", "about": "Part of a network of reactions for the thermal atomic layer deposition of Mo on itself. The slab was cut from the crystal at rev-vdW-DF2's lattice (a = 3.149 Å), and is 6.7 Å thick, with its lowest 50% of atoms held. In rev-vdW-DF2's tests of this slab with Cl, CO and an adatom, a finer k-mesh than the energies' moved an energy of adsorption by up to 0.03 eV (1.5%), a wider cell (where the site was the same) by 0.02 eV (0.8%), and more held layers by 0.02 eV (0.9%), where the percentages are of those energies' mean size. ", "method": "Plane-wave PAW DFT in our DFT code. rev-vdW-DF2 made the structures and vibrations, from starts that learned potentials proposed, and r²SCAN+rVV10, optB88-vdW and RPBE are single points on those structures. optB88-vdW is close kin to rev-vdW-DF2, so their agreement shows little. RPBE has no dispersion, so it binds large fragments too weakly, to the slab and to each other. A star marks what is adsorbed. Energies are electronic, with no zero-point energy unless they say so. PET-MAD ran with D3 dispersion. The slab is Mo100, with its lowest 50 atoms held, in a cell of 1.75 nm² by 27.5 Å, with a dipole correction. Its k-mesh is 2×2 shifted for structures and 3×3 for energies, which are extrapolated from a Gaussian smearing of 0.2 eV. Each energy had a search for lower electronic states. rev-vdW-DF2's also tested for a magnet, and the other methods have spin only where it found one. In a bond or a structure the slab's atoms are marked (s) and the layer's (l), and z is from the slab's highest atom under the layer alone. Atoms count as bonded within 1.22 times the sum of their covalent radii plus 0.1 Å, and hollows of different stacking aren't told apart. Wavenumbers are with the slab held still, so by the reduced mass the stretch of a bond to one of its atoms is too low, by up to about half where that atom is much the lighter. The layer is held still too, so the stretch of a heavy atom's bond to one of its light atoms can be several times too low. The layer's copies are spectators, and whatever the equation names is added to them. Every structure has that same count, which stay whole on the slab but are arranged anew, and its energy is taken against the layer alone, as its own search arranged it, which needn't be the lowest way. What is added can squeeze the spectators into the rest of a small cell, which can cost more than on a wide face at this coverage. Only a metal atom that is added, bare or in a complex, may bond to spectators, and not if one of its ligands is their like. Any other bond to one counts as another species, and so as another step. Whether such a layer would form, or last at a process's temperature, isn't tested here. Each reactant and product is at its lowest found, in a cell of its own with the whole layer. But MoH2(EtCp)2* was sought by landing the free molecule, so a lower form may lie behind a barrier. A path may pass through such a form, and the values still count from the given one.", "the_layer_alone_in_rev-vdW-DF2": {"copies_by_their_bonds": {"C to 1 Mo; C to 2 Mo (×4)": 3}}, "search": "The learned potential PET-MAD began 32 scans, tried tops in 80 further arrangements of the spectators, and refined the lowest. DFT tried 1 of its lowest paths, and a lower one may exist. Moves between sites, of the spectators too, are taken to be faster than the step.", "known_errors": ["Against 15 barriers of small molecules on Ru, Rh, Ir and NiAl, derived from measurements (three are those of functionals that match molecular beams, one of them RPBE), the mean absolute error was 0.41 eV (46% of the mean size) in rev-vdW-DF2, 0.50 (55%) in r²SCAN+rVV10, 0.35 (39%) in optB88-vdW and 0.16 (18%) in RPBE. On average rev-vdW-DF2 put the 7 from the gas 0.56 eV (77%) too low, the 5 splittings on the surface 0.29 eV (31%) too low and the 3 recombinations 0.28 eV (22%) too high. In rev-vdW-DF2, 29 differences between them of over 0.2 eV (0.87 on average) were 58% off, and 86% had the right sign. So rev-vdW-DF2 missed our pass mark (0.2 eV and 25%, with differences under 50% off and 85% right in sign). RPBE met it. Trends between faces are barely tested. No measured case had a halogen, a precursor or a large ligand, or was on Mo or a silicide.", "In all 26 whole reactions that were checked against tabulated enthalpies (of metal halides, carbonyls and RuO₄), all four methods put the way from the gaseous precursor to the film too far uphill, by a mean 1.6 to 1.9 eV a molecule (47% to 57% of the mean size). Their spread doesn't show this error, and how it's shared among the steps is unknown.", "That check is of clean faces. Among spectators only two values were checked, water's binding among O on Ru and CO's barrier to burning among O on Rh (with 0.44 of a layer, against the measured 0.5), and the mean absolute error was 0.18 eV (20% of the mean size) in rev-vdW-DF2, 0.33 (37%) in r²SCAN+rVV10, 0.18 (21%) in optB88-vdW and 0.27 (30%) in RPBE. These are too few for a pass.", "A lower arrangement may exist. A fragment that is no step's reactant has seldom had such a start.", "Of 161 random states and tops on covered faces, a search twice as long from another seed found one lower by over 0.1 eV for 29 (18%), by 1.12 eV at most, and only a higher one for 25. It found one for 1 of the 2 that had none.", "In 14 random cases with no spin in the narrower cells, VASP's r²SCAN+rVV10 gave the saddles' heights over their two ends within 0.008 eV of this program's on average (1.0% of their mean size), and 0.04 eV at worst."], "outcome": "On the lowest proposed path DFT couldn't converge this step's saddle, so the barrier is only an estimate, which may be too high or too low. The top is no stationary point: DFT relaxed it with its reacting coordinates held where PET-MAD's path was highest, and with springs on any other bond within the adsorbate that was about to part. ", "top_above_the_reactants_eV": {"clean": {"rev-vdW-DF2": 0.36, "r²SCAN+rVV10": 0.38, "optB88-vdW": 0.28, "RPBE": 0.42}}, "top_above_the_free_molecule_eV": {"clean": {"rev-vdW-DF2": -4.41, "r²SCAN+rVV10": -4.84, "optB88-vdW": -4.31, "RPBE": -1.75}}, "entrance": "PET-MAD pressed the molecule through the layer onto the slab and lifted it off in several ways, and DFT relaxed only the highest point of the lowest one or two, with the height of its centre held and springs that keep its bonds from stretching far, which can raise it. A point whose layer then moved by over 0.8 Å is passed over, so the easiest way in may be lower. It lay 6.6 Å from the slab, and at -0.08 eV against the free molecule in rev-vdW-DF2. So no clear barrier over the gas was seen, but the potential may hide one further in.", "in_rev-vdW-DF2": {"apart": {"MoH2(EtCp)2*": "Mo to 4 Mo; C to 1 Mo (×2); C to 3 Mo; C to 2 Mo (×2); H to 1 Mo (×2)"}, "at_the_top": {"bonds_to_the_slab_Å": {"Mo1–Mo(s)": [2.55, 2.69, 2.73, 3.23], "C9–Mo(s)": [2.29], "C10–Mo(s)": [2.39, 2.41, 2.53], "C12–Mo(s)": [2.27, 2.52], "C14–Mo(s)": [2.32], "C16–Mo(s)": [2.42], "H34–Mo(s)": [1.94, 2.08], "H35–Mo(s)": [1.87]}, "own_bonds_Å": {"C2–C6": 1.54, "C6–C9": 1.5, "C9–C10": 1.48, "C10–C12": 1.53, "C12–C14": 1.47, "C9–C16": 1.42, "C14–C16": 1.44, "C18–C22": 1.53, "Mo1–C25": 2.45, "C22–C25": 1.5, "Mo1–C26": 2.34, "C25–C26": 1.43, "Mo1–C28": 2.32, "C26–C28": 1.43, "Mo1–C30": 2.38, "C28–C30": 1.43, "Mo1–C32": 2.44, "C25–C32": 1.42, "C30–C32": 1.43, "Mo1–H34": 1.88, "Mo1–H35": 1.84}, "bader_charge_e": -1.59, "bader_charges_e": {"Mo1": 0.67, "C2": 0.02, "C6": 0.06, "C9": -0.15, "C10": -0.38, "C12": -0.3, "C14": -0.2, "C16": -0.17, "C18": 0.02, "C22": 0.07, "C25": -0.1, "C26": -0.16, "C28": -0.15, "C30": -0.14, "C32": -0.12}, "work_function_eV": {"the_layer_alone": 3.53, "with_it": 3.38}, "wavenumbers_cm-1": "29 66 75 90 97 105 115 120 122 130 156 159 188 191 202 246 258 278 303 314 320 330 349 379 416 449 500 569 569 581 595 630 654 709 732 735 749 760 770 786 801 806 826 842 846 864 899 909 936 962 972 1001 1021 1027 1030 1049 1056 1064 1069 1091 1097 1172 1175 1201 1204 1215 1219 1248 1264 1271 1283 1304 1324 1350 1350 1357 1361 1388 1409 1415 1428 1434 1438 1442 1449 1456 1470 2856 2910 2911 2932 2933 2938 2960 2993 2997 3006 3017 3071 3107 3112 3116 3132 3146 3173", "to_the_nearest_spectators_Å": ["H17–H(l) 1.78", "H7–H(l) 2.20", "H11–C(l) 2.36"]}}, "doubts": ["Some of these results are doubtful; see the notes after them."], "notes_on_the_results": {"doubts": ["MoH2(EtCp)2* has a ring that lies on the surface, and holds its Mo by only one carbon, so it's well on the way to splitting.", "MoH2(EtCp)2* on the clean face has a ring that lies on the slab, and holds its Mo by only one carbon, so it's well on the way to splitting.", "On PET-MAD 36 of 112 starts of MoH2(EtCp)2* on the clean face broke up, so it may split as it lands. Its state is only the lowest that stayed whole."]}, "run_times": ["a search for a fragment's layers with the learned potential PET-MAD (244 atoms): 8,285 s on 16 vCPUs (AMD EPYC).", "anneals by molecular dynamics, and relaxations with a learned potential, and not DFT (148 atoms): 124 s on one shared H100.", "relaxations with a learned potential, and not DFT (148 atoms): 2 s on one shared H100.", "rev-vdW-DF2 relaxation of a slab in our DFT code, 4 runs (148 atoms): 257 to 449 s each on 16 vCPUs (AMD EPYC).", "a run of our DFT code that needed more memory, 2 runs (148 to 183 atoms): 380 to 795 s each on 16 vCPUs (AMD EPYC, Intel Xeon).", "rev-vdW-DF2 single point on a slab in our DFT code, with a search for lower electronic states, 2 runs (148 to 183 atoms): 288 to 521 s each on 32 vCPUs (AMD EPYC).", "a search for a fragment's poses with the learned potential PET-MAD (135 atoms): 2,221 s on 16 vCPUs (Intel Xeon).", "a search for a step's saddles with the learned potential PET-MAD, 2 runs (135 to 183 atoms): 2,682 to 3,152 s each on 16 vCPUs (Intel Xeon).", "a search for a fragment's poses among spectators with the learned potential PET-MAD (183 atoms): 2,148 s on 16 vCPUs (Intel Xeon).", "rev-vdW-DF2 search for a saddle and its ends in our DFT code, with the learned potential PET-MAD choosing the steps (183 atoms): 6,597 s on 16 vCPUs (AMD EPYC).", "r²SCAN+rVV10 single point on a slab in our DFT code, with a search for lower electronic states, 2 runs (148 to 183 atoms): 324 to 902 s each on 16 vCPUs (AMD EPYC, Intel Xeon).", "optB88-vdW single point on a slab in our DFT code, with a search for lower electronic states, 2 runs (148 to 183 atoms): 126 to 137 s each on 16 vCPUs (AMD EPYC).", "RPBE single point on a slab in our DFT code, with a search for lower electronic states, 2 runs (148 to 183 atoms): 138 to 170 s each on 16 vCPUs (AMD EPYC, Intel Xeon).", "rev-vdW-DF2 single point on a slab in our DFT code, with a search for lower electronic states (148 atoms): 85 s on 16 vCPUs (AMD EPYC).", "rev-vdW-DF2 force constants of an adsorbate by finite differences in our DFT code, 6 runs (183 atoms): 1,489 to 3,838 s each on 16 vCPUs (AMD EPYC, Intel Xeon)."]}